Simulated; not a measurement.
{"defect": "interstitial H", "place": "0.2 Å into the β-Ga₂O₃ from interface 1, β-Ga₂O₃(-201) under amorphous Al₂O₃", "stack": "amorphous Al₂O₃ on β-Ga₂O₃(-201)", "series": ["interstitial H in a stack of amorphous Al₂O₃ on β-Ga₂O₃(-201), by its depth at interface 1, β-Ga₂O₃(-201) under amorphous Al₂O₃"], "model": "The clean cell has 270 atoms and is 10.6 × 10.6 Å in the plane. It repeats 14 Å of β-Ga₂O₃ and 11 Å of amorphous Al₂O₃, with no vacuum. The periodic stack has 14 Å of β-Ga₂O₃(-201), at its own lattice, and 11 Å of amorphous Al₂O₃, with two abrupt interfaces and no hydrogen. The glass was melted and quenched between the crystal's faces, with springs to keep the crystal whole, on the learned potential NEP89, and then annealed on the learned potential PET-MAD, while a restraint kept the layers from polarising along the normal. This one was chosen from 8 that r²SCAN relaxed, by their energies, gaps, built-in fields and odd coordinations. r²SCAN aged it by keeping whichever of 350 local disturbances lowered it, and relaxed its atoms and its period. It keeps a mean in-plane tension of 4 GPa, the interfaces' own included. It is one model of many possible local structures. The Al₂O₃ has partly ordered, following the crystal, with its O in five planes, so it is no true glass, though its band edges are taken as the glass's.", "method": "Plane-wave PAW DFT in our DFT code, with waves that fade out about a cutoff of 510 eV and end at 561, the one k-point (¼, ¼, ¼) and 0.01 eV of Gaussian smearing. The meta-GGA r²SCAN and the screened hybrid HSE06 each relaxed all the atoms, at a fixed lattice. The learned potential PET-MAD, which knows no charge, relaxed 70 starts near this site and proposed 32 forms. Rough neutral single points, and then the relaxed states' orbitals, suggested which charges could be stable with the Fermi level between about 0.0 and 5.8 eV on HSE06's scale below. No charge past ±4 was tried, nor past ±2 in a cell that differs from the clean one only by an O atom or an added H. r²SCAN relaxed the likeliest forms, and some that were built by rule, with the charge +1, 0 or −1. In each charge that it held, it also relaxed any new form among the lowest two that another learned potential found from those forms and 32 or more distortions. That search had two rounds, whose starts and forms are counted together, repeats included. The second had more and other distortions, and handed up to twice as many forms to r²SCAN. HSE06 relaxed the lowest of them and further starts, with the charge +1, 0 or −1. Each charge's lowest state was then solved again, in every functional, with a free spin and a search for lower electronic states. A charge counts only if it stays at the defect. Its periodic images are removed by this study's own solution of Komsa and Pasquarello's model, with a Gaussian charge and a fitted dipole between layers of calculated permittivity, lined up at the far atoms. As a check, HSE06 relaxed each state again in a cell of twice the area, without that search. A layer's band edges are calculated apart, in the same functional on a k-mesh, and lined up by the potential at its inner atoms. They are the bulk material's, and lack a thin layer's confinement, though a monolayer's are those of the lone sheet. A crystal's have r²SCAN's shift from spin–orbit coupling, which nothing else has, and a glass's lie in the tails of its bands. No energy has vibrations or temperature.", "known_errors": "Against 10 measured levels of dangling bonds at Si and SiC under SiO₂, HSE06 was 0.58 eV off on average (28% of the gap). That failed our check, as it did no better between like cases than predicting no change. On Si its +1/0 levels were on average 0.31 eV too low (28%), and its 0/−1 levels 0.13 eV too high (12%). On SiC those of a C adatom over a second-layer C, which may not be the measured centre, were 2.01 eV too high (62%). Against 46 measured levels of main-group defects in bulk crystals, placed in the middle of such stacks' channels, HSE06 gave a value for 43, and was 0.13 eV off on average (7% of the gap). That missed our marks, but beat predicting no change between like cases. Against 24 measured levels of transition metals placed likewise, HSE06 was 0.18 eV off on average (13% of the gap). That passed our check. Against 9 measured levels in insulators, which are less surely assigned, HSE06 gave a value for 7, and was 0.54 eV off on average (8% of the insulator's calculated gap), mostly too low. That missed our marks, but beat predicting no change between like cases. Against 36 measured valence offsets at insulators, HSE06 was 0.73 eV off on average (36% of their size), mostly too low. That missed our marks, but beat predicting no change between like cases. HSE06's isotropic hyperfine couplings were a median of 22% from 9 measured ones. That missed our marks, but beat predicting no change between like cases. This stack's HSE06 barrier for holes from β-Ga₂O₃ into amorphous Al₂O₃, as a mean over its interfaces, is 0.77 eV (14% of the latter layer's calculated gap) under the median of 3 laboratories' measurements, which span 0.8 eV. A 4×4 k-mesh moved r²SCAN's formation energies of seven defects by up to 0.03 eV (about 1%) in a stack on Si that is 12 Å wide, and a Si vacancy's by 0.18 eV (about 5%) in one of 11 Å. The search for forms had one round unless the method says two, and it can miss a lower one, above all in a glass. After one round, a harder search put some charge over 0.1 eV lower in r²SCAN in 18 of 70 random defects, by 0.55 eV on average (19% of those formation energies) and up to 1.3. After two, a third round did so in 8 of 50 others, by 0.47 eV on average (23% of those formation energies) and up to 1.0. A state with fewer than two unpaired electrons had our DFT code's light search for lower electronic states, and its standard one lowered none of 180 such states. In 139 defects, VASP's r²SCAN levels on the same structures differed by 0.02 eV on average (0.8% of the first layer's HSE06 gap).", "notes": ["In HSE06 these atoms have left their sites in the clean stack, by up to 1.8 Å: in charge +1, Al153. The energies and levels of such a charge include that rearrangement.", "A cell of twice the area moves HSE06's energy of charge +1 by +0.20 eV, so the values aren't converged to better than that.", "In HSE06 the valence band of amorphous Al₂O₃ reaches into the gap of β-Ga₂O₃, to 0.68 eV, so a level or a Fermi level under that lies in that band.", "At a level outside the gap of β-Ga₂O₃, one of the two charges would in time give its carrier to those bands. It stays at the defect here, since this thin cell's gap is wider or its own atoms hold it."], "conventions": "Edges, levels and orbitals count from each functional's own valence edge of β-Ga₂O₃, where that layer comes nearest to the defect. A formation energy has the Fermi level there, and exchanges atoms with H₂ molecules. Atoms keep their numbers in the clean stack. The near atoms' places count from the defect's centre, with z across the layers. Each is at its periodic image nearest that, so a bond may cross the cell's edge. An IAO charge is an atom's charge in our DFT code's intrinsic atomic orbitals. A distortion includes any shift of whole layers against each other, which so small a cell can exaggerate.", "band_edges_eV": {"HSE06": {"β-Ga₂O₃": {"valence": 0.0, "conduction": 4.19}, "amorphous Al₂O₃": {"valence": 0.68, "conduction": 6.12}}, "HISS": {"β-Ga₂O₃": {"valence": 0.0, "conduction": 5.35}, "amorphous Al₂O₃": {"valence": 0.74, "conduction": 7.25}}, "TASK": {"β-Ga₂O₃": {"valence": 0.0, "conduction": 4.22}, "amorphous Al₂O₃": {"valence": 0.73, "conduction": 6.85}}, "r²SCAN": {"β-Ga₂O₃": {"valence": 0.0, "conduction": 3.02}, "amorphous Al₂O₃": {"valence": 0.67, "conduction": 5.05}}, "G₀W₀ from HSE06, in the bulk crystal, on HSE06's scale, with no like correction to the defect's levels": {"known_error": "G₀W₀'s edges aren't shown to be better than the hybrids'. It has no vertex terms or vibrations, its gap of Si is 1.41 eV, or 26% over the 1.12 measured at room temperature, and a start from r²SCAN made seven crystals' gaps 6 to 15% narrower.", "β-Ga₂O₃": {"valence": -1.09, "conduction": 4.38}}}, "lowest held charges as the Fermi level rises through the gap of β-Ga₂O₃": {"HSE06": ["+1"], "HISS": ["+1", "−1"], "TASK": ["+1", "−1"], "r²SCAN": ["+1"]}, "charge_transition_levels": [{"charges": "+1/0", "eV": {"HSE06": 5.83, "HISS": 6.62, "TASK": 5.6, "r²SCAN": 4.76}, "against β-Ga₂O₃": {"over the conduction edge": ["HSE06", "HISS", "TASK", "r²SCAN"]}, "in_HSE06": {"both_charges_can_be_the_lowest": false, "mass_weighted_distortion_angstrom_root_u": 14.6, "note": "The two charges differ in their bonds, so the distortion and any relaxation energy include that rebonding, which may have a barrier.", "from the edges of β-Ga₂O₃, eV": {"over_valence": 5.83, "under_conduction": -1.63}, "from the edges of amorphous Al₂O₃, eV": {"over_valence": 5.14, "under_conduction": 0.29}, "at the fixed atoms of charge 0": {"vertical_level_eV": 1.65, "relaxation_energy_eV": 4.18}, "eV in a cell of twice the area": 5.62}}, {"charges": "+1/−1", "eV": {"HSE06": 4.3, "HISS": 5.0, "TASK": 3.82, "r²SCAN": 3.38}, "against β-Ga₂O₃": {"over the conduction edge": ["HSE06", "r²SCAN"], "in the gap": ["HISS", "TASK"]}, "in_HSE06": {"both_charges_can_be_the_lowest": true, "mass_weighted_distortion_angstrom_root_u": 15.2, "note": "The two charges differ in their bonds, so the distortion and any relaxation energy include that rebonding, which may have a barrier.", "from the edges of β-Ga₂O₃, eV": {"over_valence": 4.3, "under_conduction": -0.11}, "from the edges of amorphous Al₂O₃, eV": {"over_valence": 3.62, "under_conduction": 1.82}, "eV in a cell of twice the area": 4.19}}, {"charges": "0/−1", "eV": {"HSE06": 2.77, "HISS": 3.38, "TASK": 2.04, "r²SCAN": 1.99}, "against β-Ga₂O₃": {"in the gap": ["HSE06", "HISS", "TASK", "r²SCAN"]}, "in_HSE06": {"both_charges_can_be_the_lowest": false, "mass_weighted_distortion_angstrom_root_u": 2.8, "note": "The two charges differ in their bonds, so the distortion and any relaxation energy include that rebonding, which may have a barrier.", "from the edges of β-Ga₂O₃, eV": {"over_valence": 2.77, "under_conduction": 1.42}, "from the edges of amorphous Al₂O₃, eV": {"over_valence": 2.09, "under_conduction": 3.35}, "at the fixed atoms of charge −1": {"vertical_level_eV": 0.82, "relaxation_energy_eV": 1.95}, "eV in a cell of twice the area": 2.76}}], "U = E(q+1) + E(q−1) − 2E(q), in eV, by q": {"0": {"HSE06": -3.05, "HISS": -3.24, "TASK": -3.55, "r²SCAN": -2.77}}, "charge_states": [{"charge": "+1", "formation_energy_eV": {"HSE06": -3.11, "HISS": -3.78, "r²SCAN": -2.13}, "in_HSE06": {"net_spin_moment_mu_B": 0, "atoms": [{"atom": "H271", "bonds_angstrom": {"O121": 0.966}, "iao_charge": 0.4}, {"atom": "O121", "bonds_angstrom": {"H271": 0.966, "Ga53": 2.027, "Ga46": 2.059, "Ga47": 2.064}, "bond_angles_degrees": [96.5, 100.8, 100.8, 115.6, 118.3, 120.9], "iao_charge": -0.67, "iao_charge_in_the_clean_stack": -0.8}, {"atom": "Al153", "bonds_angstrom": {"O201": 1.878, "O211": 1.896, "O231": 1.947, "O255": 1.981, "O253": 1.982, "O262": 2.046}, "iao_charge": 1.26, "iao_charge_in_the_clean_stack": 1.34}, {"atom": "Al151", "bonds_angstrom": {"O229": 1.765, "O218": 1.783, "O208": 1.792, "O257": 1.796}, "bond_angles_degrees": [89.3, 95.8, 105.7, 114.7, 116.7, 124.5], "iao_charge": 1.35, "iao_charge_in_the_clean_stack": 1.33}, {"atom": "O259", "bonds_angstrom": {"Al168": 1.869, "Al164": 1.996, "Al162": 1.998}, "bond_angles_degrees": [83.5, 125.5, 134.6], "iao_charge": -0.88, "iao_charge_in_the_clean_stack": -0.92}, {"atom": "Al162", "bonds_angstrom": {"O230": 1.769, "O270": 1.817, "O262": 1.833, "O259": 1.998, "O211": 2.064}, "iao_charge": 1.33, "iao_charge_in_the_clean_stack": 1.34}, {"atom": "O231", "bonds_angstrom": {"Al163": 1.726, "Al165": 1.785, "Al153": 1.947}, "bond_angles_degrees": [97.0, 119.7, 138.0], "iao_charge": -0.9, "iao_charge_in_the_clean_stack": -0.89}, {"atom": "Al191", "bonds_angstrom": {"O200": 1.829, "O244": 1.856, "O250": 1.857, "O256": 1.871}, "bond_angles_degrees": [94.2, 95.7, 97.7, 106.4, 109.1, 141.0], "iao_charge": 1.34, "iao_charge_in_the_clean_stack": 1.32}], "new_bonds_angstrom": {"O121–H271": 0.97, "Al153–O211": 1.9, "Al153–O231": 1.95, "Al153–O262": 2.05, "Al162–O259": 2.0, "Al165–O232": 2.04}, "broken_bonds_angstrom": {"O121–Al153": 3.67, "Al151–O259": 2.4, "Al162–O231": 2.67, "Al191–O263": 2.3, "Al196–O262": 2.81}, "largest_move_of_a_host_atom_angstrom": {"within 5 Å": 1.76, "beyond": 0.9}, "included_correction_for_periodic_images_eV": -0.04, "near_atoms_angstrom": {"O131": [-0.8, 0.73, -1.1], "Al161": [1.92, 0.15, 0.82], "H271": [-0.15, -2.13, -0.2], "O125": [1.97, 0.07, -1.01], "O221": [0.89, 1.45, 1.48], "O121": [-0.17, -2.07, -1.17], "O201": [-1.59, -0.64, 1.78], "O253": [1.4, -1.41, 1.5], "Ga52": [0.78, 1.3, -2.07], "Al165": [-0.67, 0.99, 2.29], "Ga53": [-1.43, -0.78, -2.1], "Ga58": [-1.94, 1.95, -0.34], "Al153": [-0.28, -1.77, 2.49], "Ga46": [1.59, -1.68, -2.16], "O111": [0.37, -0.45, -3.12], "O209": [-1.81, 2.15, 1.5], "O136": [1.41, 2.86, -1.13], "O231": [0.1, -0.12, 3.45], "O255": [-0.84, -3.39, 1.5], "O256": [3.57, 0.69, 1.32], "Ga47": [-0.61, -3.83, -2.16], "O211": [0.87, -2.97, 3.43], "O244": [-4.44, -0.21, 1.36], "Al163": [1.29, 0.48, 4.55], "O262": [-1.47, -2.0, 4.14], "O250": [3.49, -1.14, 3.44], "Al191": [4.74, -0.08, 2.56], "Al162": [0.05, -2.18, 5.15], "O270": [1.54, -1.16, 5.34], "O200": [5.02, 1.45, 3.52], "O230": [-0.29, -3.85, 5.65], "O259": [-0.97, -1.72, 6.81], "Al164": [-1.84, -3.49, 6.5], "Al168": [-1.83, -0.18, 7.43], "O218": [-2.62, -1.15, 8.77], "O257": [-1.57, -3.93, 8.22], "Al151": [-1.35, -2.37, 9.08], "O208": [0.22, -1.76, 9.69], "O229": [-1.7, -3.01, 10.69]}}, "change of HSE06's formation energy in a cell of twice the area, eV": 0.2, "higher_forms_without_the_electronic_search": {"HSE06": [{"eV_higher": 0.09, "net_spin_moment_mu_B": 0, "new_bonds_angstrom": {"O132–H271": 0.97}}], "r²SCAN": [{"eV_higher": 0.04, "net_spin_moment_mu_B": 0, "new_bonds_angstrom": {"O132–H271": 0.97}}, {"eV_higher": 0.18, "net_spin_moment_mu_B": 0, "new_bonds_angstrom": {"O131–H271": 0.97}}, {"eV_higher": 0.21, "net_spin_moment_mu_B": 0, "new_bonds_angstrom": {"O144–H271": 1.05}}, {"eV_higher": 0.28, "net_spin_moment_mu_B": 0, "new_bonds_angstrom": {"O145–H271": 1.03}}, {"eV_higher": 0.52, "net_spin_moment_mu_B": 0, "new_bonds_angstrom": {"O121–H271": 0.99, "Al153–O211": 2.02}, "broken_bonds_angstrom": {"Ga47–O121": 2.71, "Ga53–O121": 2.36}}, {"eV_higher": 0.56, "net_spin_moment_mu_B": 0, "new_bonds_angstrom": {"Al153–O211": 1.89, "Al153–O231": 1.93, "Al153–O262": 1.9, "Al162–O259": 1.94, "Al165–O232": 2.03, "O253–H271": 0.99}, "broken_bonds_angstrom": {"O121–Al153": 3.81, "Al151–O259": 2.38, "Al162–O231": 2.74, "Al191–O263": 2.37, "Al196–O262": 2.93}}, {"eV_higher": 0.62, "net_spin_moment_mu_B": 0, "new_bonds_angstrom": {"Al153–O211": 1.86, "Al153–O231": 1.82, "Al153–O262": 1.98, "Al162–O259": 1.83, "Al165–O232": 2.03, "O255–H271": 1.0}, "broken_bonds_angstrom": {"O121–Al153": 3.95, "Al153–O255": 2.54, "Al162–O211": 2.6, "Al162–O231": 2.93, "Al191–O263": 2.5, "Al196–O262": 3.03}}, {"eV_higher": 0.66, "net_spin_moment_mu_B": 0, "new_bonds_angstrom": {"O121–H271": 0.97, "Al153–O211": 1.98}, "broken_bonds_angstrom": {"Ga47–O121": 2.72}}, {"eV_higher": 0.73, "net_spin_moment_mu_B": 0, "new_bonds_angstrom": {"O125–H271": 0.98}, "broken_bonds_angstrom": {"Ga46–O125": 2.65}}]}}, {"charge": "0", "formation_energy_eV": {"HSE06": 2.72, "HISS": 2.84, "r²SCAN": 2.63}, "in_HSE06": {"net_spin_moment_mu_B": 1, "atoms": [{"atom": "H271", "bonds_angstrom": {}, "iao_charge": 0.05}], "largest_move_of_a_host_atom_angstrom": {"within 5 Å": 0.09, "beyond": 0.02}, "hirshfeld_spins": {"H271": 0.3, "O131": 0.21, "Al153": 0.08, "O201": 0.06}, "hyperfine_couplings_MHz": [{"atom": "H271", "isotope": "H-1", "isotropic": 847.5, "principal_values": [839.9, 842.1, 860.4]}, {"atom": "O131", "isotope": "O-17", "isotropic": -170.1, "principal_values": [-238.1, -136.2, -136.0]}, {"atom": "O201", "isotope": "O-17", "isotropic": -58.0, "principal_values": [-76.4, -48.8, -48.7]}, {"atom": "O221", "isotope": "O-17", "isotropic": -40.9, "principal_values": [-59.3, -31.7, -31.6]}], "localised_orbitals": [{"eV": 2.34, "spin": "up", "filling": 1.0, "share_on_the_near_atoms": 0.91, "largest_shares": {"H271": 0.41, "O131": 0.21, "O221": 0.07, "O201": 0.06}}, {"eV": 5.3, "spin": "down", "filling": 0.0, "share_on_the_near_atoms": 0.54, "largest_shares": {"H271": 0.24, "O131": 0.1}}], "included_correction_for_periodic_images_eV": 0.0, "near_atoms_angstrom": {"H271": [0.0, 0.0, 0.0], "O131": [-0.72, 0.7, -1.12], "Al153": [-0.13, -1.96, 0.75], "Al161": [2.08, 0.09, 0.82], "O201": [-1.42, -0.89, 1.49], "Al165": [-0.57, 0.65, 2.12], "O221": [1.03, 1.32, 1.6], "O125": [2.11, 0.03, -1.02], "O121": [-0.1, -2.11, -1.07], "O253": [1.55, -1.55, 1.33], "Ga52": [0.91, 1.24, -2.12], "Ga53": [-1.33, -0.9, -2.12], "Ga58": [-1.89, 1.91, -0.3], "O209": [-1.66, 1.97, 1.53], "O111": [0.45, -0.5, -3.11], "Ga46": [1.65, -1.75, -2.13], "O136": [1.5, 2.78, -1.13]}}, "change of HSE06's formation energy in a cell of twice the area, eV": 0.0, "higher_forms_without_the_electronic_search": {"r²SCAN": [{"eV_higher": 0.08, "net_spin_moment_mu_B": 1}]}}, {"charge": "−1", "formation_energy_eV": {"HSE06": 5.49, "HISS": 6.22, "r²SCAN": 4.63}, "in_HSE06": {"net_spin_moment_mu_B": 0, "atoms": [{"atom": "H271", "bonds_angstrom": {"Al153": 1.749, "Al165": 1.775, "Al161": 1.826}, "bond_angles_degrees": [100.1, 101.5, 107.4], "iao_charge": -0.28}], "new_bonds_angstrom": {"Al153–H271": 1.75, "Al161–H271": 1.83, "Al165–H271": 1.77}, "largest_move_of_a_host_atom_angstrom": {"within 5 Å": 0.29, "beyond": 0.1}, "localised_orbitals": [{"eV": 1.41, "spin": "both", "filling": 1.0, "share_on_the_near_atoms": 0.85, "largest_shares": {"H271": 0.35, "O221": 0.14, "O201": 0.09, "O253": 0.09}}], "included_correction_for_periodic_images_eV": 0.09, "near_atoms_angstrom": {"H271": [0.24, -0.21, 0.48], "O131": [-0.79, 0.75, -1.26], "Al165": [-0.5, 0.53, 1.91], "Al153": [-0.11, -1.91, 0.75], "Al161": [2.0, 0.05, 0.85], "O125": [2.1, 0.01, -1.03], "O201": [-1.53, -0.98, 1.48], "O121": [-0.1, -2.11, -1.07], "O221": [1.11, 1.4, 1.65], "Ga52": [0.87, 1.23, -2.1], "Ga53": [-1.34, -0.87, -2.1], "Ga58": [-1.88, 1.9, -0.35], "O253": [1.64, -1.67, 1.38], "O209": [-1.59, 1.94, 1.47], "Ga46": [1.64, -1.74, -2.12], "O111": [0.46, -0.51, -3.13], "O136": [1.48, 2.78, -1.14]}}, "change of HSE06's formation energy in a cell of twice the area, eV": -0.01, "higher_forms_without_the_electronic_search": {"r²SCAN": [{"eV_higher": 0.61, "net_spin_moment_mu_B": 0, "new_bonds_angstrom": {"Al153–H271": 1.72, "Al171–H271": 1.67}}, {"eV_higher": 1.05, "net_spin_moment_mu_B": 0, "new_bonds_angstrom": {"Ga57–H271": 1.59, "Al171–H271": 1.62}}, {"eV_higher": 1.1, "net_spin_moment_mu_B": 0, "new_bonds_angstrom": {"Ga41–H271": 1.61, "Ga56–H271": 1.61}}, {"eV_higher": 1.52, "net_spin_moment_mu_B": 0, "new_bonds_angstrom": {"Ga47–H271": 1.48}, "broken_bonds_angstrom": {"Ga47–O121": 2.76, "Ga47–O129": 2.72}}, {"eV_higher": 1.67, "net_spin_moment_mu_B": 0, "new_bonds_angstrom": {"Ga53–H271": 1.57, "Ga56–O121": 2.17, "Al153–H271": 1.69}, "broken_bonds_angstrom": {"Ga53–O121": 3.08}}]}}], "agreement_of_the_functionals": {"formation_energies_of_one_sign": "3 of 3"}, "run_times": ["r²SCAN relaxation in our DFT code (270 atoms): 60 s on 16 vCPUs (AMD EPYC).", "search of the defect's forms with the learned potential PET-MAD, 2 runs (271 atoms): 340 to 421 s each on 16 vCPUs (Intel Xeon).", "r²SCAN single point with a search for lower states in our DFT code (270 atoms): 108 s on 16 vCPUs (AMD EPYC).", "r²SCAN rough single points on the proposed forms in our DFT code, 8 runs (271 atoms): 88 to 190 s each on 16 vCPUs (AMD EPYC, AMD EPYC 9755, Intel Xeon Platinum 8488C).", "r²SCAN relaxation in our DFT code, 32 runs (270 to 271 atoms): 10 to 30 s each on one H100.", "relaxations with a learned potential, and not DFT, 6 runs (271 atoms): 9 to 19 s each on one shared H100.", "r²SCAN single point with a search for lower states in our DFT code, 5 runs (271 atoms): 12 to 16 s each on one H100.", "HSE06 relaxation in our DFT code (270 atoms): 278 s on 16 vCPUs (AMD EPYC).", "HSE06 single point with a search for lower states in our DFT code (270 atoms): 558 s on 32 vCPUs (AMD EPYC).", "HSE06 relaxation in our DFT code, 8 runs (271 to 541 atoms): 15 to 61 s each on one H100.", "HSE06 single point with a search for lower states in our DFT code, 5 runs (271 atoms): 37 to 71 s each on one H100.", "HISS single point with a search for lower states in our DFT code, 3 runs (271 atoms): 54 to 63 s each on one H100.", "HISS single point with a search for lower states in our DFT code (270 atoms): 734 s on 32 vCPUs (AMD EPYC).", "TASK single point with a search for lower states in our DFT code, 3 runs (271 atoms): 12 to 15 s each on one H100.", "TASK single point with a search for lower states in our DFT code (270 atoms): 107 s on 16 vCPUs (AMD EPYC)."]}